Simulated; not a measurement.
{"formula": "KBe2(BO3)F2", "space_group": "R32", "property": "large polarons", "method": {"name": "r²SCAN, by Fröhlich's model and Feynman's solution of it, from the band masses, the Born charges and the vibrations at Γ", "program": "dft", "known_error": "In our tests on six simple semiconductors and halides, the electrons' coupling lay within 20% of the value that follows from measurements in five (listed by Devreese, arXiv:cond-mat/0004497) and was half of it in CuCl (whose measured phonon we took from memory), and holes, edges of d or f bands and compounds of Pb, Bi or Po weren't tested."}, "notes": ["Masses are in electron masses, at the polar phonons' energy from each band edge, and α is the Fröhlich coupling. The model leaves out short-range forces, which can trap a carrier whatever its α.", "Here k is in the reciprocal vectors of the cell that is given.", "The remaining notes are on the crystal's structure and ground state.", "The gap in r²SCAN is typically 20 to 30% too narrow, by our tests."], "caution": "Some of these results are doubtful; see the notes after them.", "structure": {"cell": {"a": 4.425, "c": 18.535}, "sites": [["K", "3a", 0, 0, 0], ["Be", "6c", 0, 0, 0.1976], ["B", "3b", 0, 0, 0.5], ["O", "9e", 0.6906, 0, 0.5], ["F", "6c", 0, 0, 0.2797]], "relaxed_in": "r²SCAN", "starting_structure": "a measured one from the Crystallography Open Database"}, "values": {"electron_frohlich_coupling": 3.59, "electron_polaron_binding_meV": 219, "electron_polaron_mass_m_e": 1.3, "hole_frohlich_coupling": 10.1, "hole_polaron_binding_meV": null, "hole_polaron_mass_m_e": null, "mean_longitudinal_polar_phonon_meV": 58}, "ground_state": {"method": "r²SCAN", "program": "dft", "energy_above_hull_meV_per_atom": 0, "magnetic_order": "none"}, "notes_on_the_results": {"notes": ["ε∞ is 2.15 and ε₀ is 5.21, and 1/ε∞ − 1/ε₀, as a mean over directions, is 0.275. The longitudinal polar modes that screen most lie between 19 and 173 meV. One mean stands for them only roughly.", "Electrons, at Γ: the conductivity mass is 0.59, and α uses ⟨√m⟩² = 0.59. Summed over the polar modes, α is 3.59, and with a mean phonon of 58 meV the length √(ħ/2mω) is 10.6 Å. The polaron is bound by 219 meV, and its mass is 1.3.", "Holes, at a point near k = (0, 0, 0.6): the conductivity mass is 3.5, and α uses ⟨√m⟩² = 4.1, over 2 bands. Summed over the polar modes, α is 10.09, and with a mean phonon of 54 meV the length √(ħ/2mω) is 4.1 Å. The polaron is bound by 736 meV, and its mass is 1400. With the band's anisotropy, the coupling is taken to add to the polaron's mass as α = 12.92 would in a round band. The bands' mixing, which is left out, would make the polaron heavier. By direction and band, the masses run from about 1.6 to 29 or more, so one mass stands for them only roughly. The polaron's binding and mass count as no value, since so strongly coupled a carrier may well trap itself and hop, which a large polaron's model doesn't describe."]}, "run_times": {"this_property": ["r²SCAN DFPT Γ-point phonons, permittivity and Born charges with their ground state (9 atoms, 108 k-points, further k-points of its own for the field's response): 17 s on 16 vCPUs (AMD EPYC).", "r²SCAN single point with band energies, 2 runs (9 atoms, 108 k-points): 6 s (bands at 70 k-points) and 14 s (bands at 56 k-points) on 4 vCPUs.", "Together these used 5.9 vCPU-minutes."]}}